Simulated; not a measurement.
{"formula": "Ca3Co4Sn4", "space_group": "I-43m", "property": "altermagnetism and spin splitting", "method": {"name": "r²SCAN", "program": "dft", "known_error": "Its classing of a given order agreed with a second analysis for all 137 antiferromagnets in our tests, so it is as sure as the calculated order and structure."}, "notes": ["The values leave out spin–orbit coupling.", "The remaining notes are on the crystal's structure and ground state.", "r²SCAN puts the magnetic metals Cr, Fe and Co too low in energy beside many of their compounds, so one that has been made can seem unstable, most of all where that element is among its competing phases.", "r²SCAN can give a metal moments that are too large, or that the real one lacks, and can choose the wrong order."], "structure": {"cell": {"a": 7.717}, "sites": [["Ca", "6b", 0, 0.5, 0.5], ["Co", "8c", 0.1166, 0.1166, 0.1166], ["Sn", "8c", 0.3014, 0.3014, 0.3014]], "relaxed_in": "r²SCAN", "starting_structure": "a calculated one from the Alexandria database"}, "values": {"is_altermagnet": false, "largest_spin_moment_within_a_sphere_μB": 1.2, "best_other_order_less_best_altermagnet_meV_per_magnetic_atom": -30}, "ground_state": {"method": "r²SCAN", "program": "dft", "energy_above_hull_meV_per_atom": 160, "magnetic_order": "antiferromagnetic"}, "notes_on_the_results": {"notes": ["In the calculated order, spins are parallel out to 2.55 Å, and opposed in all of the Co–Co pairs at 4.83 Å and in none at 6.19 Å. The real crystal's pattern can be another.", "It isn't an altermagnet, since a translation takes one spin's atoms to the other's, which makes the two spins' bands the same at every k-point. Of the orders that were searched, the best altermagnet lies 30 meV per Co higher. That compares the best order of each sort on the structure and k-points of the search's rougher runs, and so leaves out what each gains by relaxing."]}}